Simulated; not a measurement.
{"formula": "Hf5Al3N", "space_group": "P6_3/mcm", "property": "phonon-limited electrical resistivity", "method": {"name": "An attempt at harmonic phonons and their coupling to the electrons by linear response in PBEsol, with spin–orbit coupling", "program": "dft", "known_error": "In our tests on 16 heavy metals it gave 0.6 to 1.3 times the measured resistivities, and typically 0.85 times."}, "notes": ["The second relaxation has no spin–orbit coupling.", "It's in PBEsol since we don't run r²SCAN's linear response with spin–orbit coupling."], "values": {"resistivity_300K_microohm_cm": null}, "structure": {"cell": {"a": 8.053, "c": 5.651}, "sites": [["Hf", "4d", "1/3", "2/3", 0], ["Hf", "6g", 0.225, 0, 0.25], ["Al", "6g", 0.5962, 0, 0.25], ["N", "2b", 0, 0, 0]], "relaxed_in": "r²SCAN", "starting_structure": "a calculated one from the Materials Project"}, "ground_state": {"method": "r²SCAN", "program": "dft", "energy_above_hull_meV_per_atom": 50, "magnetic_order": "none"}, "notes_on_the_results": {"notes": ["No value is given. In PBEsol it has an imaginary harmonic phonon, of 2.2i meV at Γ. The crystal may distort, or be held by its atoms' own motion, or the functional may be wrong. A mode this small can also come from too few k-points. Over the two modes of that frequency, Al has 54% of the atoms' mean square displacement and Hf 46%. That displacement is 57% along c and 43% in the plane of a and b. Of the mean square motion between Al and its nearest neighbours (Hf), 2% is along the bonds and the rest across them. For the linear response, the crystal was first relaxed again in PBEsol, where its volume is 1.9% smaller."]}, "run_times": {"this_property": ["PBEsol single point, 2 runs (18 atoms): 8 s (36 k-points) and 19 s (324 k-points) on 4 vCPUs (AMD EPYC).", "PBEsol relaxation (18 atoms, 175 k-points, 6 steps): 11 s on 16 vCPUs (Intel Xeon).", "PBEsol+SOC DFPT electron–phonon coupling with its ground state, Boltzmann resistivity and Eliashberg equations, completed despite an imaginary phonon (18 atoms, 6×6×6 k-mesh, 2×2×2 q-mesh, 16×16×16 fine k- and q-mesh): 2.1 h on 60 vCPUs (Intel Xeon).", "Together these used 124 vCPU-hours."]}}